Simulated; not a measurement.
{"formula": "Rb2MnBr4", "space_group": "P2_1/m", "property": "magnetic ground state among collinear orders", "method": {"name": "r²SCAN+U+rVV10 (U = 1.7 eV on Mn)", "program": "dft", "known_error": "On oxides and halides with a U in our tests, it told rightly whether a magnet has a net moment or is an antiferromagnet in 158 of 184, missed measured ordered moments by 0.3 μB on average, and gave an order to 10 of 11 that really have none. Its competing phases and elements may have used any of our builds. Put on one zero, their energies agreed within 0.13 meV per atom in nine of ten, but about one magnetic run in fifty ended in another state."}, "notes": ["The moments are spins alone, and a site's is that within a sphere whose radius is about 0.4 of its atom's shortest bond.", "A label such as Br3 counts that element's sites, in the structure's order.", "In our tests on five chlorides and bromides, the gap in r²SCAN with a U was up to 1.5 eV too narrow."], "caution": "Some of these results are doubtful; see the notes after them.", "values": {"magnetic_order": "antiferromagnetic", "kind_of_order_is_decided_in_this_method": true, "net_moment_μB_per_formula_unit": 0.0, "site_moments_μB": {"Mn": [4.38, -4.38], "Br3": [0.03, -0.03]}, "list_of_orders": [{"order": "the ground state's order (spins opposed in half of the Mn–Mn pairs at 6.09 Å, half at 6.51 Å, half at 7.01 Å and all at 7.24 Å)", "energy_meV_per_magnetic_atom": -0.8}, {"order": "spins opposed in half of the Mn–Mn pairs at 6.09 Å, half at 6.51 Å, half at 7.01 Å and none at 7.24 Å", "energy_meV_per_magnetic_atom": -0.7}, {"order": "spins opposed in all of the Mn–Mn pairs at 6.09 Å, all at 6.51 Å, all at 7.01 Å and none at 7.24 Å", "energy_meV_per_magnetic_atom": -0.4}, {"order": "spins opposed in all of the Mn–Mn pairs at 6.09 Å, none at 6.51 Å, all at 7.01 Å and none at 7.24 Å", "energy_meV_per_magnetic_atom": -0.4}, {"order": "parallel spins", "energy_meV_per_magnetic_atom": 0}]}, "structure": {"cell": {"a": 7.237, "b": 7.488, "c": 9.708, "beta": 110.08}, "sites": [["Rb", "2e", 0.1954, 0.25, 0.0385], ["Rb", "2e", 0.295, 0.25, 0.5834], ["Mn", "2e", 0.7912, 0.25, 0.2144], ["Br", "2e", 0.5725, 0.25, 0.3632], ["Br", "2e", 0.6212, 0.25, 0.9406], ["Br", "4f", -0.0232, 0.0083, 0.7222]], "relaxed_in": "r²SCAN+U+rVV10 (U = 1.7 eV on Mn)", "starting_structure": "a calculated one from the Alexandria database"}, "ground_state": {"method": "r²SCAN+U+rVV10", "program": "dft", "energy_above_hull_meV_per_atom": 22}, "notes_on_the_results": {"notes": ["By their coarse meshes of k-points, the list's energies can be several meV off.", "The lowest orders that were compared lie within 1 meV per magnetic atom of each other, so in this method the crystal would order only below about 10 K, if at all, unless other pairs of spins couple more strongly.", "Another structure of this formula, one from the Materials Project in space group I4/mmm, lies 12 meV per atom below the crystal.", "Spins are opposed in half of the Mn–Mn pairs at 6.09 Å and in half at 6.51 Å. The spins form alternating (110) layers, 5.0 Å apart. With its spins parallel, the net moment is 5.00 μB per formula unit, which counts the spin outside the spheres too.", "This is the lowest state found from 15 collinear starts. The list's distances and energies, per Mn, are from rougher runs with fewer k-points, on the structure relaxed from parallel spins. With the full k-points, and relaxed only where that promised a gain, this state lies 0.7 meV per Mn below parallel spins. Relaxing this order promised next to no gain, so its structure is the one to which the parallel start relaxed. The list leaves out further states, from −0.4 up."]}}